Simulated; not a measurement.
{"formula": "SrFeCmRuO6", "space_group": "Pc", "property": "relaxed structure and formation energy", "method": {"name": "r²SCAN+U (U = 2.5 eV on Fe)", "program": "dft", "known_error": "On oxides and halides with a U in our tests, it missed measured formation enthalpies by 0.03 eV per atom and volumes by 1% on average."}, "notes": ["DFT took every step of the relaxation. No distortion of lower symmetry was looked for, except any that an order of spins or orbitals brings, so the crystal may be unstable against one.", "The values with spin–orbit coupling rest on a further run, with no atom moved and the spins started along c. All the others leave it out. With Pa to Cm we haven't tested the coupling's effect on the formation energy against measurement, and it can differ much between functionals and between programs.", "The hull is built from a list of measured and predicted phases of these elements, in the same method. Most of those were relaxed by a learned potential and then loosely by DFT, which in a few left the potential's cell as it was.", "The energies of the metals with a U, and of O₂, F₂ and Cl₂, each have a shift that is fitted to measured formation enthalpies.", "The density takes Cm's mass number as 247.", "A label such as O1 counts that element's sites, in the structure's order.", "Our list of phases has no other structure of this formula, so none was compared.", "Nearly all the compounds of Cm from which the hull is built are copies of like elements' compounds, so a missing competing phase is likelier than usual.", "Curium has no stable isotope, so this crystal is radioactive.", "Its gap is called direct or indirect in the zone of the magnetic cell, which is twice as large as the crystal's primitive cell and folds its bands.", "The magnetic orders were compared without spin–orbit coupling, which is strong on Ru, and can change which is lowest.", "r²SCAN+U can choose the wrong magnetic order, or give one to a crystal that really has none."], "caution": "Some of these results are doubtful; see the notes after them.", "values": {"formation_energy_eV_per_atom": -2.412, "energy_above_hull_meV_per_atom": 20, "band_gap_eV": 0.31, "gap_is_direct": false, "least_direct_gap_eV": 0.36, "density_g_per_cm3": 8.11, "volume_Å3_per_atom": 12.04, "magnetic_order": "antiferromagnetic", "kind_of_order_is_decided_in_this_method": true, "net_moment_μB_per_formula_unit": 0.0, "formation_energy_with_spin_orbit_eV_per_atom": -2.406, "band_gap_with_spin_orbit_eV": 0.3, "dimensions_of_bonding": 3, "is_polar": true, "nearest_neighbours_Å": {"Ru–O": 1.95, "Fe–O": 2.0, "Cm–O": 2.34, "Sr–O": 2.44}, "neighbours": {"Sr": "10 O at 2.44 to 3.12 Å [2 more O at 3.24 to 3.28 Å]", "Fe": "6 O (4 at 2.00, 1 at 2.02 and 1 at 2.09 Å) [FeO₆ octahedron, angles 84 to 94°]", "Cm": "8 O at 2.34 to 2.74 Å [2 more O at 3.19 to 3.27 Å]", "Ru": "6 O at 1.95 to 2.04 Å [RuO₆ octahedron, angles 85 to 95°]", "O1": "1 Fe at 2.00 Å, 1 Ru at 2.04 Å (Fe–O–Ru 152°), 1 Cm at 2.34 Å and 2 Sr at 2.58 and 3.12 Å", "O2": "1 Fe at 2.00 Å, 1 Ru at 2.00 Å (Fe–O–Ru 158°), 1 Cm at 2.39 Å and 1 Sr at 2.44 Å", "O3 and O5": "1 Ru at 1.97 to 2.02 Å, 1 Fe at 2.00 to 2.02 Å (Ru–O–Fe 148 to 150°), 1 Cm at 2.39 to 2.40 Å and 2 Sr at 2.71 to 2.76 Å", "O4 and O6": "1 Fe at 2.00 to 2.09 Å, 1 Ru at 1.95 to 2.03 Å (Fe–O–Ru 158 to 160°), 1 Sr at 2.48 to 2.50 Å and 2 Cm at 2.54 to 2.74 Å"}, "shortest_distances_of_other_pairs_Å": {"Cm–Ru": 3.18, "Fe–Cm": 3.2, "Sr–Fe": 3.23, "Sr–Ru": 3.24, "Sr–Cm": 3.76, "Fe–Ru": 3.85}, "lowest_mixture_of_other_formulas": [{"formula": "Sr2FeRuO6", "space_group": "I4/m", "share_of_atoms": 0.5, "formation_energy_eV_per_atom": -2.29, "structure_is_from": "our own calculations"}, {"formula": "FeCmO3", "space_group": "Pnma", "share_of_atoms": 0.25, "formation_energy_eV_per_atom": -2.718, "structure_is_by_analogy": true}, {"formula": "Cm5Ru2O12", "space_group": "C2/m", "share_of_atoms": 0.19, "formation_energy_eV_per_atom": -2.891, "structure_is_by_analogy": true}, {"formula": "RuO2", "space_group": "P4_2/mnm", "share_of_atoms": 0.045, "formation_energy_eV_per_atom": -1.292, "structure_is_from": "the Materials Project"}, {"formula": "Ru", "share_of_atoms": 0.015}], "energy_above_that_mixture_meV_per_atom": 20}, "structure": {"cell": {"a": 5.469, "b": 5.601, "c": 9.545, "beta": 124.59}, "sites": [["Sr", "2a", 0, 0.2151, 0], ["Fe", "2a", 0.2595, 0.2418, 0.7507], ["Cm", "2a", 0.5178, 0.3073, 0.5014], ["Ru", "2a", 0.7577, 0.2451, 0.2511], ["O", "2a", 0.0986, 0.2356, 0.5031], ["O", "2a", 0.4441, 0.2715, 1.0008], ["O", "2a", 0.5079, 0.0528, 0.2957], ["O", "2a", 0.574, 0.4687, 0.7896], ["O", "2a", 0.9113, 0.0527, 0.7059], ["O", "2a", 0.9994, 0.462, 0.2186]], "relaxed_in": "r²SCAN+U (U = 2.5 eV on Fe)", "before_relaxation": {"source": "a guess, made by putting other elements into another crystal's structure, with its cell estimated from like compounds, by learned potentials and a fit to DFT's volumes", "space_group": "Pc", "cell": {"a": 5.531, "b": 5.574, "c": 9.551, "beta": 125.21}, "sites": [["Sr", "2a", 0, 0.2197, 0], ["Fe", "2a", 0.2539, 0.2451, 0.7494], ["Cm", "2a", 0.5174, 0.2983, 0.4991], ["Ru", "2a", 0.7538, 0.248, 0.2503], ["O", "2a", 0.0928, 0.238, 0.4999], ["O", "2a", 0.4381, 0.2735, 0.9996], ["O", "2a", 0.5055, 0.0427, 0.2939], ["O", "2a", 0.57, 0.4753, 0.7892], ["O", "2a", 0.914, 0.0404, 0.7053], ["O", "2a", 0.9894, 0.4741, 0.211]]}}, "notes_on_the_results": {"notes": ["Through its 10 O, Sr shares faces with 2 Fe, 1 Cm and 2 Ru, edges with 2 Fe, 4 Cm and 2 Ru, and corners with 8 Sr and 1 Cm. Through its 6 O, Fe shares faces with 2 Sr and 1 Cm, edges with 2 Sr and 2 Cm, and corners with 1 Cm and 6 Ru. Through its 8 O, Cm shares faces with 1 Sr, 1 Fe and 1 Ru, edges with 4 Sr, 2 Fe and 2 Ru, and corners with 1 Sr, 1 Fe, 4 Cm and 1 Ru. Through its 6 O, Ru shares faces with 2 Sr and 1 Cm, edges with 2 Sr and 2 Cm, and corners with 6 Fe and 1 Cm.", "The formation energy is relative to fcc Sr (ferromagnetic in r²SCAN, unlike the real metal; the moments lower that metal by about 8 meV per Sr atom), Fe's fitted energy, antiferromagnetic distorted double hcp Cm, hcp Ru and O₂'s fitted energy.", "The relaxed crystal is itself among the listed phases, one built by analogy with a form of SrNdFeRuO₆.", "Occupations of the d shells' natural orbitals, out of 1 for each spin, with U = 2.5 eV on Fe: Fe, majority 1.00 × 3, 0.98 × 2 and minority 0.26, 0.23, 0.14, 0.13, 0.10.", "The electrons with a U may settle in several states, and this is the lowest that a search found in this cell.", "Spin–orbit coupling changes the gap by at most a third, and on average narrows the direct gaps by under a third of the least one, so the bands are taken not to be inverted by it. Its band edges weren't searched for again with spin–orbit coupling, so its gap with that may be too wide.", "The crystal has moments on Ru, which has no U, and in our tests on such compounds the gap in r²SCAN+U was typically a third of HSE06's."]}, "run_times": {"relaxation_and_ground_state": ["r²SCAN+U single point, 5 runs (spin-polarised): from 88 s to 2.5 min (both of those: 20 atoms, 36 k-points) on 4 vCPUs (Intel Xeon), summing to 9.8 min.", "r²SCAN+U single point, 46 runs (spin-polarised): from 49 s (20 atoms, 120 k-points, light settings) to 4.6 min (20 atoms, 378 k-points) on 16 vCPUs (Intel Xeon), summing to 91 min.", "r²SCAN+U search for the lowest filling of the orbitals, 2 runs (spin-polarised, light settings): 61 s (40 atoms, 6 k-points) and 2.6 min (20 atoms, 12 k-points) on 4 vCPUs (Intel Xeon).", "r²SCAN+U relaxation, 4 runs (spin-polarised): from 8.4 min (20 atoms, 150 k-points, 9 steps) to 16 min (40 atoms, 54 k-points, 9 steps) on 16 vCPUs (Intel Xeon), summing to 45 min.", "r²SCAN+U single point with band energies, 4 runs (40 atoms, spin-polarised): from 1.9 min (36 k-points, bands at 14 k-points) to 11 min (80 k-points, bands at 98 k-points) on 16 vCPUs (Intel Xeon), summing to 23 min.", "r²SCAN+U+SOC single point with band energies (40 atoms, 36 k-points, bands at 14 k-points): 16 min on 16 vCPUs (Intel Xeon).", "Together these used 48 vCPU-hours."]}}